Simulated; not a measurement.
{"formula": "InAlCl4", "space_group": "Pnma", "property": "refractive index and optical absorption", "method": {"name": "r²SCAN+rVV10 by independent particles, moved to HSE06's gap, without excitons, local fields, phonons or spin–orbit coupling", "program": "dft", "known_error": "In our tests on 54 crystals with direct gaps over 1.2 eV, it missed the refractive index measured below the gap by 3% on average, while Abbe numbers were about a quarter too high, and absorption near the edge was often only half the measured."}, "notes": ["The onsets rest on HSE06's gap, which is too narrow in such halides, and leave out excitons, which lower a real edge and so take back part of that error. In our tests on five, that gap lay from 1.5 eV under the measured edge of absorption to 0.3 above it.", "Coordinates of k are in the reciprocal axes of the conventional cell.", "The remaining notes are on the crystal's structure and ground state.", "The gap of a halide in r²SCAN+rVV10 is typically 25 to 35% too narrow, by our tests."], "caution": "The crystal's structure or ground state is in some doubt; see the notes after the results.", "structure": {"cell": {"a": 10.509, "b": 6.948, "c": 9.265}, "sites": [["In", "4c", 0.2013, 0.25, 0.2249], ["Al", "4c", 0.0667, 0.25, 0.6874], ["Cl", "4c", 0.2406, 0.25, 0.566], ["Cl", "4c", 0.4014, 0.25, 0.9473], ["Cl", "8d", 0.0667, 0.0011, 0.8247]], "relaxed_in": "r²SCAN+rVV10", "starting_structure": "a measured one from the Crystallography Open Database"}, "values": {"refractive_index_at_long_wavelengths": 1.81, "electronic_permittivity": 3.29, "refractive_index_at_589_nm": 1.86, "refractive_index_at_589_nm_by_polarisation": {"along a": 1.88, "along b": 1.85, "along c": 1.85}, "birefringence_at_long_wavelengths": 0.032, "birefringence_at_589_nm": 0.033, "abbe_number": 26, "onset_of_direct_absorption_at_1_per_μm_eV": 5.17, "onset_above_band_gap_eV": 0.33, "onset_of_direct_absorption_at_10_per_μm_eV": 5.3, "direct_absorption_at_589_nm_per_μm": 0, "efficiency_of_an_ideal_solar_cell_0.5_μm_thick_by_direct_absorption_percent": 0.0}, "ground_state": {"method": "r²SCAN+rVV10", "program": "dft", "energy_above_hull_meV_per_atom": 0, "magnetic_order": "none"}, "notes_on_the_results": {"notes": ["Every transition is moved up by 0.61 eV, which makes the least direct gap 4.90 eV, as in HSE06. The band gap in HSE06 is 4.84 eV, and without phonons nothing is absorbed between the two.", "The transition across r²SCAN+rVV10's least direct gap, at a point near k = (0, 0.39, 0.28), is weak: its Kane energy 2|p|²/m is 0.01 eV, as a mean over polarisations (0.00 along a, 0.00 along b and 0.04 along c). The first transition at that point whose mean Kane energy is 1 eV or more lies 0.43 eV higher.", "Some polarisation reaches 1 per μm at 5.11 eV, and at 5.20 eV all of them do, a spread of 0.09 eV. By axis, it is first reached at 5.19 eV along a, 5.20 eV along b and 5.11 eV along c.", "Up to 12 eV, the mean ε₂, smoothed, has 5 peaks, of which the lowest in energy and the most prominent are 4.7 at 5.9 eV, 4.1 at 6.5 eV, 3.3 at 7.6 eV and 3.7 at 9.4 eV.", "The remaining notes are on the crystal's structure and ground state.", "Its volume ends 5% smaller than in the measured structure from which it began, which is beyond the usual error."]}, "run_times": {"this_property": ["HSE06 single point with band energies (24 atoms, 12 k-points, bands at 7 k-points): 30 s on 32 vCPUs (AMD EPYC).", "r²SCAN+rVV10 single point with independent-particle optics, 2 runs (24 atoms, 24 k-points): 48 s (1 k-point for the optics, 59 empty bands) and 11 min (120 empty bands) on 4 vCPUs (AMD EPYC).", "Together these used 63 vCPU-minutes."]}}